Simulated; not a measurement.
{"series": "Core levels after adsorption of the hydrides of group 15 on Ir(111), with a quarter layer of O in fcc hollows (2×2)", "what_changes": "the element", "about": "These values are gathered from the members' own records, and the series may have further members that aren't given here. A pair of members is compared in the methods that have both. The methods disagree on it if two put it in opposite orders, each by more than any stated margin, and it's otherwise too close to tell if one is within that margin. Signs are counted likewise. A percentage is null where the mean size is within the margin. Agreement between methods doesn't show that they're right.", "quantities": [{"quantity": "shift of the named atom's line from the free molecule's, in eV", "methods_and_checks": ["Plane-wave PAW DFT in VASP 6.6.1, as the difference of total energies with and without a core hole, corrected on a surface for the hole's periodic images. Each functional takes the same structure, which r²SCAN+rVV10 in our DFT code relaxed, mostly from a learned potential's proposal. Each element's binding energies are tied to one measured line, so the functionals' agreement on their size shows little, and it's their changes between members that test them. The runs have a frozen core, and on our test molecules r²SCAN's 2p shifts of Al, Si, P and S were on average 6 to 7% larger than all-electron PySCF's, by up to 0.6 eV, and some metals' were off by as large a share or more. A small shift whose initial- and final-state parts nearly cancel can be off by a larger one. A member with unlike atoms of an element gives the sort that its note names. Unless the quantity names an element, that atom can be of another element from one member to the next, as the one that binds comes first. Outside metals each face has its own zero, its vacuum level, so a change of binding energy between faces includes that of their potentials, and spectra wouldn't show it as it stands. Members can differ in their site and coverage, and their own records have the known errors."], "members": [{"member": "NH3", "note": "1s of N in NH3, bonded to 3 H, and to Ir of the surface; counted from free NH3's N bonded to 3 H", "r²SCAN": 0.39, "RPBE": 0.21, "PBEsol": 0.4}, {"member": "PH3", "note": "2p3/2 of P in PH3, bonded to 3 H, and to Ir of the surface; counted from free PH3's P bonded to 3 H; its sort is unchecked against measurements", "r²SCAN": -0.66, "RPBE": -0.88, "PBEsol": -0.69}, {"member": "AsH3", "note": "3d5/2 of As in AsH3, bonded to 3 H, and to Ir of the surface; counted from free AsH3's As bonded to 3 H; its sort is unchecked against measurements", "r²SCAN": -0.75, "RPBE": -0.94, "PBEsol": -0.75}], "agreement": {"margin": 0.1, "all methods": {"on_each_member's_sign": {"agree": 3, "disagree": 0}, "on_each_pair's_order": {"agree": 2, "disagree": 0, "too_close_to_tell": 1}}, "RPBE against r²SCAN": {"on_each_member's_sign": {"agree": 3, "disagree": 0}, "on_each_pair's_order": {"agree": 2, "disagree": 0, "too_close_to_tell": 1}, "mean_difference": -0.197, "mean_absolute_difference_as_percent_of_the_mean_size": 32.8, "mean_absolute_difference_in_changes_between_members_as_percent_of_their_mean_size": 3.5}, "PBEsol against r²SCAN": {"on_each_member's_sign": {"agree": 3, "disagree": 0}, "on_each_pair's_order": {"agree": 2, "disagree": 0, "too_close_to_tell": 1}, "mean_difference": -0.00667, "mean_absolute_difference_as_percent_of_the_mean_size": 2.2, "mean_absolute_difference_in_changes_between_members_as_percent_of_their_mean_size": 3.5}}}, {"quantity": "shift from the substrate's own line, of a surface atom that the species has changed, in eV", "methods_and_checks": ["Plane-wave PAW DFT in VASP 6.6.1, as the difference of total energies with and without a core hole, corrected on a surface for the hole's periodic images. Each functional takes the same structure, which r²SCAN+rVV10 in our DFT code relaxed, mostly from a learned potential's proposal. Each element's binding energies are tied to one measured line, so the functionals' agreement on their size shows little, and it's their changes between members that test them. The runs have a frozen core, and on our test molecules r²SCAN's 2p shifts of Al, Si, P and S were on average 6 to 7% larger than all-electron PySCF's, by up to 0.6 eV, and some metals' were off by as large a share or more. A small shift whose initial- and final-state parts nearly cancel can be off by a larger one. A member with unlike atoms of an element gives the sort that its note names. Unless the quantity names an element, that atom can be of another element from one member to the next, as the one that binds comes first. Outside metals each face has its own zero, its vacuum level, so a change of binding energy between faces includes that of their potentials, and spectra wouldn't show it as it stands. Members can differ in their site and coverage, and their own records have the known errors."], "members": [{"member": "NH3", "note": "4f7/2 of surface Ir bonded to 9 Ir, and to N of the species", "r²SCAN": -0.24, "RPBE": -0.24, "PBEsol": -0.23}, {"member": "PH3", "note": "4f7/2 of surface Ir bonded to 9 Ir, and to P of the species; its sort is unchecked against measurements", "r²SCAN": -0.24, "RPBE": -0.24, "PBEsol": -0.26}, {"member": "AsH3", "note": "4f7/2 of surface Ir bonded to 9 Ir, and to As of the species; its sort is unchecked against measurements", "r²SCAN": -0.29, "RPBE": -0.3, "PBEsol": -0.3}], "agreement": {"margin": 0.1, "all methods": {"on_each_member's_sign": {"agree": 3, "disagree": 0}, "on_each_pair's_order": {"agree": 0, "disagree": 0, "too_close_to_tell": 3}}, "RPBE against r²SCAN": {"on_each_member's_sign": {"agree": 3, "disagree": 0}, "on_each_pair's_order": {"agree": 0, "disagree": 0, "too_close_to_tell": 3}, "mean_difference": -0.00333, "mean_absolute_difference_as_percent_of_the_mean_size": 1.3, "mean_absolute_difference_in_changes_between_members_as_percent_of_their_mean_size": null}, "PBEsol against r²SCAN": {"on_each_member's_sign": {"agree": 3, "disagree": 0}, "on_each_pair's_order": {"agree": 0, "disagree": 0, "too_close_to_tell": 3}, "mean_difference": -0.00667, "mean_absolute_difference_as_percent_of_the_mean_size": 5.2, "mean_absolute_difference_in_changes_between_members_as_percent_of_their_mean_size": null}}}]}